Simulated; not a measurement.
{"formula": "Rb2AgPbCl6", "space_group": "P2_1/c", "property": "plasma frequency and Fermi velocity", "method": {"name": "r²SCAN+rVV10", "program": "The DFT code and BoltzTraP2 26.3.1", "known_error": "In our tests on 28 metals, its plasma frequencies missed the measured ones by 13% in the median and were mostly too high, most of all in the magnets Fe and FeSn, at 1.7 and 2.6 times the measured."}, "notes": ["BoltzTraP2 interpolated the bands from 112 irreducible k-points. The sums over the Fermi surface are at 300 K, without spin–orbit coupling. The plasma frequency is Drude's, unscreened. All electrons are taken to have one mean free path λ, which isn't calculated. Correlations that make electrons heavier are left out."], "caution": "The crystal's structure or ground state is in some doubt; see the notes after the results.", "structure": {"cell": {"a": 7.35, "b": 7.502, "c": 12.786, "beta": 124.83}, "sites": [["Rb", "4e", 0.2365, 0.0484, 0.7494], ["Ag", "2a", 0, 0, 0], ["Pb", "2d", 0.5, 0, 0.5], ["Cl", "4e", 0.1727, 0.215, 0.4695], ["Cl", "4e", 0.2574, 0.7046, 0.4715], ["Cl", "4e", 0.2995, 0.0045, 0.2432]], "relaxed_in": "r²SCAN+rVV10", "starting_structure": "a calculated one from the Open Quantum Materials Database"}, "values": {"plasma_frequency_eV": 2.11, "rms_fermi_velocity_1e5_m_per_s": 5.67, "resistivity_times_mean_free_path_1e-16_ohm_m2": 64.1, "lowest_plasma_frequency_eV": 1.91, "highest_plasma_frequency_eV": 2.32, "resistivity_times_mean_free_path_along_best_axis_1e-16_ohm_m2": 57.1, "resistivity_times_mean_free_path_along_worst_axis_1e-16_ohm_m2": 73.9}, "ground_state": {"method": "r²SCAN+rVV10", "program": "dft", "energy_above_hull_meV_per_atom": 28, "magnetic_order": "none"}, "notes_on_the_results": {"notes": ["The plasma frequency is 2.32 eV normal to the ab plane, 2.07 along b and 1.91 along a, with a root mean square of 2.11. On their own k-mesh, these sums have 0.15 states per eV and atom at the Fermi level.", "The resistivity times λ is 57.1 × 10⁻¹⁶ Ω m² normal to the ab plane, 63.4 along b and 73.9 along a, with a harmonic mean of 64.1.", "The remaining notes are on the crystal's structure and ground state.", "In our runs, under 1% of the halogen-rich crystals that began from a measured structure were metals without moments. So the real crystal may distort, split its valences or take moments, and have a gap, though HSE06 seldom opened one in such a metal's own structure."]}, "run_times": {"this_property": ["r²SCAN+rVV10 single point with band energies, 3 runs (20 atoms, 90 k-points): from 22 s (bands at 112 k-points) to 60 s (bands at 320 k-points) on 16 vCPUs, summing to 1.8 min.", "BoltzTraP2, band interpolation and Boltzmann transport, 2 runs (20 atoms): 2 s (4 bands, 112 irreducible k-points) and 3 s (3 bands, 45 irreducible k-points) on 4 vCPUs (AMD EPYC).", "Together these used 29 vCPU-minutes."]}}